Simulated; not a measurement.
{"series": "Guests making the same hops into vacancies of amorphous Ti₄₇N₃₃O₂₀, in which only the guest changes", "guest": "Sn", "host": "amorphous Ti₄₇N₃₃O₂₀", "what": "One Sn atom on a site of Ti, hopping into a vacancy of that site's element beside it. A real glass needn't diffuse by vacancies, which can close up, above all when it's warm.", "method": "Plane-wave PAW DFT in our DFT code, in neutral cells at the host's own lattice, with a Gaussian smearing of 0.1 eV and no vibrational terms. r²SCAN relaxed the atoms to about 0.025 eV/Å, and ran climbing-image elastic bands to 0.06, at the one k-point (¼, ¼, ¼) and without the program's default test that a top has only one unstable direction. Its energies are single points with a search for lower electronic states, on a shifted 2×2×2 mesh, with a smooth cutoff centred on 540 eV, and are extrapolated to no smearing. PBEsol and RPBE have the same structures, scaled to the host's volume in that functional, with no relaxation or search of their own, so a very low barrier can come out negative. They start from r²SCAN's state, or for a foreign guest from V to Ni afresh, with a moment on it.", "search": "The learned potential PET-MAD-S 1.6 tried 24 random vacancies, each with up to three of its nearest like atoms. 20 stayed open at both ends of a hop with a barrier, and each took its easiest such hop. r²SCAN ran 12 of them for the host's own atom, and these are among those that it confirmed. So they aren't a fair sample of all its sites, and probably favour that atom over a guest. A guest starts from that atom's band. The potential also relaxed three bowed paths for it, and r²SCAN ran the lowest that went another way, if that was about as low. Other neighbours' hops, and the vacancy's way back round the guest, weren't tried.", "definitions": "The substitution energy is that of exchanging a host atom for the guest, with both elements as reservoirs. It and the binding count from any lower state to which the host relaxed once its atom was put back (host_settled_by_eV). A vacancy's formation energy is against its own element too. The binding is positive where the guest makes the vacancy cheaper to form. The barrier is the path's top over its start. The activation over the host's own atom is the guest's barrier, less that atom's on the same hop and less the binding. An element's reference is its crystal, relaxed in each functional: white (β) Sn; hexagonal close-packed Ti. A rate is (kT/h) exp(−barrier/kT), with that prefactor assumed, for a guest that is already at the start. It ignores the hop back, and so is no rate of diffusion. Neighbours lie within 0.45 Å of the sum of the two covalent radii. Charges and volumes are Bader's, and are null where the program warned of unstable basins at or beside the guest, and for Be, whose charges proved erratic. Moments are Hirshfeld's, and in a host that is otherwise no magnet a small one on the cell alone may be an artefact. atoms_near lists those within 3.6 Å of the guest, by their x, y and z from it in Å. band is at the one k-point, and gives each image's distance of the guest from its start in Å, and its energy in eV. Of the other bands, an unfinished one was usually stopped as too high, so its top is no saddle, and one to no well ends under 0.05 eV below its top. band's_warnings are the program's own codes. estimated_change_at_a_relaxed_volume_eV comes from the pressures and the bulk modulus, and isn't included in any value.", "lab_check": "This sort of host hasn't been checked. In metallic glasses, changes between guests in the main method's mean activation over the host's own atom missed those in measured activation energies of diffusion by 105% of their size.", "known_errors": "Sites differ, and one guest's barriers in one host scatter by a median 60% of their mean. A missed path leaves a barrier too high. Twice as many bowed paths from another seed moved 48 barriers by a mean of 0.000 eV (0.0% of their mean size). Going from the one k-point to the mesh moved 1309 barriers of voids and vacancies by a mean of 0.05 eV (5% of their mean size), and a 3×3×3 mesh then moved 16 voids' barriers by a mean of 0.02 eV (1% of their mean size). VASP's r²SCAN, on the same structures, differed from 23 barriers by a mean of 0.005 eV (0.5% of their mean size). The test of a top's order left 13 voids' barriers unchanged, 12 of them in metallic glasses. Three more, in trial cells of nitrides, gave no comparison, as the repeat found a lower start. No larger cell was tried.", "the_host": {"cells": "3 periodic cells with no surface, chosen from four or five for a low energy and no strong Bragg peak, though so small a cell can be partly ordered or demixed. Learned potentials quenched them from the melt (NEP89, under 1 GPa, at about 400 K/ps; PET-MAD-S 1.6 at about 700 K/ps), with springs to keep hot anions from pairing. The learned PET-MAD-S 1.6 annealed each briefly and kept whichever of 400 or more local disturbances, swaps of unlike atoms among them, lowered it, and r²SCAN relaxed it to about zero stress. Such a glass can still settle further, and a deposited film can be more porous, less pure or crystalline.", "atoms_in_a_cell": {"N": 40, "O": 24, "Ti": 56}, "in_r²SCAN_without_spin": {"density_g_cm3": 4.66, "one_cell's_rough_bulk_modulus_GPa": 180, "states_at_the_Fermi_level_per_eV_and_atom": 0.39, "mean_Bader_charges_e": {"N": -1.72, "O": -1.32, "Ti": 1.79}}}, "over_the_hops": {"on_Ti_sites": {"substitution_energy_eV": {"count": 4, "mean": {"r²SCAN": 5.5, "PBEsol": 5.39, "RPBE": 5.1}, "r²SCAN's_range": [4.91, 5.83], "r²SCAN's_standard_error": 0.21, "methods'_agreement_beyond_0.05_eV": {"on_each_member's_sign": {"agree": 4, "disagree": 0}, "on_each_pair's_order": {"agree": 5, "disagree": 0, "too_close_to_tell": 1}}}, "binding_to_the_vacancy_eV": {"count": 2, "mean": {"r²SCAN": 0.21, "PBEsol": 0.13, "RPBE": 0.13}, "r²SCAN's_range": [-0.07, 0.49], "r²SCAN's_standard_error": 0.28, "methods'_agreement_beyond_0.05_eV": {"on_each_member's_sign": {"agree": 2, "disagree": 0}, "on_each_pair's_order": {"agree": 1, "disagree": 0}}}, "barrier_eV": {"count": 3, "mean": {"r²SCAN": 0.56, "PBEsol": 0.55, "RPBE": 0.56}, "r²SCAN's_range": [0.5, 0.63], "r²SCAN's_standard_error": 0.04, "methods'_agreement_beyond_0.05_eV": {"on_each_member's_sign": {"agree": 3, "disagree": 0}, "on_each_pair's_order": {"agree": 0, "disagree": 0, "too_close_to_tell": 3}}}, "activation_over_the_host's_own_atom_eV": {"count": 2, "mean": {"r²SCAN": -0.57, "PBEsol": -0.66, "RPBE": -0.54}, "r²SCAN's_range": [-0.7, -0.45], "r²SCAN's_standard_error": 0.13, "methods'_agreement_beyond_0.05_eV": {"on_each_member's_sign": {"agree": 2, "disagree": 0}, "on_each_pair's_order": {"agree": 1, "disagree": 0}}}}}, "hops": [{"hop": 1, "cell": 1, "between_sites_of": "Ti", "barrier_eV": {"r²SCAN": 0.63, "PBEsol": 0.68, "RPBE": 0.56}, "end_over_start_eV": {"r²SCAN": -0.1, "PBEsol": -0.07, "RPBE": 0.0}, "substitution_energy_eV": {"r²SCAN": 4.91, "PBEsol": 4.74, "RPBE": 4.46}, "binding_to_the_vacancy_eV": {"r²SCAN": -0.07, "PBEsol": -0.2, "RPBE": -0.15}, "activation_over_the_host's_own_atom_eV": {"r²SCAN": -0.45, "PBEsol": -0.49, "RPBE": -0.44}, "barrier_of_the_host's_own_atom_eV": {"r²SCAN": 1.15, "PBEsol": 1.36, "RPBE": 1.15}, "vacancy's_formation_energy_with_no_guest_eV": {"r²SCAN": 2.46, "PBEsol": 2.42, "RPBE": 1.74}, "log10_of_the_hop's_rate_per_s": {"100 °C": {"r²SCAN": 4.4, "PBEsol": 3.8, "RPBE": 5.3, "spread": 1.5}, "400 °C": {"r²SCAN": 8.4, "PBEsol": 8.1, "RPBE": 8.9, "spread": 0.8}}, "in_r²SCAN": {"with_no_vacancy": {"distance_from_the_site_Å": 0.4, "neighbours": {"N": {"count": 2, "shortest_Å": 2.18, "mean_Å": 2.21}, "O": {"count": 1, "shortest_Å": 2.4, "mean_Å": 2.4}, "Ti": {"count": 9, "shortest_Å": 2.87, "mean_Å": 3.11}}, "charge_e": 0.73, "volume_Å³": 19.1, "moment_μB": 0.0, "cell's_moment_μB": 1.2}, "at_the_start": {"neighbours": {"N": {"count": 2, "shortest_Å": 2.23, "mean_Å": 2.25}, "O": {"count": 1, "shortest_Å": 2.31, "mean_Å": 2.31}, "Ti": {"count": 9, "shortest_Å": 2.77, "mean_Å": 3.09}}, "charge_e": 0.8, "volume_Å³": 18.8, "moment_μB": 0.0, "cell's_moment_μB": 0.7, "atoms_near": "N -2.12 -0.13 0.69; N -0.40 -2.10 -0.72; O 1.84 -1.33 0.45; N 1.03 -0.52 -2.28; Ti -0.27 1.26 -2.45; O 0.63 2.52 -1.10; Ti 0.52 -2.67 1.12; Ti -1.39 -1.05 2.40; Ti -2.31 -2.07 -0.02; Ti -0.82 1.68 2.49; N 1.30 1.50 2.43; Ti -2.91 0.44 -1.17; Ti 1.70 -2.26 -1.49; Ti 1.42 2.83 0.54; O 2.82 1.56 0.31; Ti -0.83 -1.66 -2.75; N -0.41 3.24 1.20; O 0.37 -1.91 2.90"}, "at_the_top": {"neighbours": {"N": {"count": 1, "shortest_Å": 2.15, "mean_Å": 2.15}, "O": {"count": 1, "shortest_Å": 2.09, "mean_Å": 2.09}, "Ti": {"count": 3, "shortest_Å": 2.95, "mean_Å": 3.11}}, "charge_e": 1.37, "volume_Å³": 19.7, "moment_μB": 0.0, "atoms_near": "O -1.75 1.13 0.08; N -1.10 -1.34 -1.27; O -0.03 -2.19 1.30; O 1.24 1.58 1.62; O 2.54 -0.56 -0.51; Ti -2.52 0.35 -1.51; Ti 2.92 0.70 1.05; O 2.33 -1.03 1.93; Ti -0.45 -3.12 -0.54; O 0.69 2.60 -1.78; Ti -0.21 2.39 2.53; Ti -0.62 -1.27 -3.21; Ti 1.34 0.22 3.29; N -0.63 0.54 3.49"}, "moving_most_across_the_top": "the guest", "at_the_end": {"neighbours": {"N": {"count": 1, "shortest_Å": 2.31, "mean_Å": 2.31}, "O": {"count": 4, "shortest_Å": 2.12, "mean_Å": 2.3}, "Ti": {"count": 6, "shortest_Å": 2.86, "mean_Å": 3.17}}, "charge_e": 1.33, "volume_Å³": 17.4, "moment_μB": 0.0, "cell's_moment_μB": 1.1}, "jump_Å": 3.16, "neighbours_left_behind": 10, "other_atoms_that_moved_over_1_Å": [], "band": [[0.0, 0.0], [0.5, 0.35], [0.8, 0.31], [1.1, 0.35], [1.7, 0.51], [2.4, 0.71], [3.0, 0.24], [3.2, -0.02]], "moved_with_spin": false, "rise_in_the_cell's_pressure_from_start_to_top_GPa": 0.59, "estimated_change_at_a_relaxed_volume_eV": {"barrier": -0.05}}}, {"hop": 2, "cell": 1, "between_sites_of": "Ti", "barrier_eV": {"r²SCAN": 0.5, "PBEsol": 0.44, "RPBE": 0.53}, "end_over_start_eV": {"r²SCAN": -1.01, "PBEsol": -0.84, "RPBE": -0.58}, "substitution_energy_eV": {"r²SCAN": 5.78, "PBEsol": 5.58, "RPBE": 5.36}, "binding_to_the_vacancy_eV": {"r²SCAN": 0.49, "PBEsol": 0.47, "RPBE": 0.42}, "activation_over_the_host's_own_atom_eV": {"r²SCAN": -0.7, "PBEsol": -0.83, "RPBE": -0.64}, "barrier_of_the_host's_own_atom_eV": {"r²SCAN": 0.71, "PBEsol": 0.8, "RPBE": 0.75}, "vacancy's_formation_energy_with_no_guest_eV": {"r²SCAN": 2.74, "PBEsol": 3.13, "RPBE": 2.19}, "log10_of_the_hop's_rate_per_s": {"100 °C": {"r²SCAN": 6.1, "PBEsol": 7.0, "RPBE": 5.8, "spread": 1.2}, "400 °C": {"r²SCAN": 9.4, "PBEsol": 9.9, "RPBE": 9.2, "spread": 0.7}}, "in_r²SCAN": {"with_no_vacancy": {"distance_from_the_site_Å": 0.4, "neighbours": {"N": {"count": 3, "shortest_Å": 2.2, "mean_Å": 2.34}, "Ti": {"count": 10, "shortest_Å": 2.6, "mean_Å": 3.04}}, "charge_e": 0.68, "volume_Å³": 17.0, "moment_μB": 0.0, "cell's_moment_μB": 0.5}, "at_the_start": {"neighbours": {"N": {"count": 4, "shortest_Å": 2.15, "mean_Å": 2.24}, "Ti": {"count": 8, "shortest_Å": 2.76, "mean_Å": 3.05}}, "charge_e": 1.26, "volume_Å³": 15.0, "moment_μB": 0.0, "cell's_moment_μB": 0.5, "atoms_near": "N -0.02 -1.98 -0.83; N 1.87 0.28 -1.05; N -1.75 0.22 -1.34; N -0.15 2.42 0.29; N 1.98 0.32 1.87; Ti 0.17 0.10 2.75; Ti -2.17 -1.61 -0.79; Ti -1.46 2.14 -1.25; N -1.79 0.19 2.24; Ti 1.52 2.24 -1.17; Ti 2.06 -1.92 -0.93; N 0.23 -1.98 2.25; Ti -1.60 2.15 1.97; Ti 3.31 0.27 0.35; Ti -0.06 -3.35 0.64; Ti 2.16 -1.96 1.89; Ti 1.49 2.72 1.74; Ti -1.82 -1.78 2.49; O -0.15 2.51 -2.55"}, "at_the_top": {"neighbours": {"N": {"count": 3, "shortest_Å": 2.06, "mean_Å": 2.2}, "O": {"count": 1, "shortest_Å": 2.45, "mean_Å": 2.45}, "Ti": {"count": 5, "shortest_Å": 2.69, "mean_Å": 3.0}}, "charge_e": 1.39, "volume_Å³": 16.1, "moment_μB": 0.0, "cell's_moment_μB": 0.7, "atoms_near": "N 2.02 -0.18 -0.33; N -0.09 -2.11 -0.05; N -2.15 -0.17 -1.15; O 0.15 1.87 -1.58; N -0.22 2.35 1.08; Ti -1.56 2.07 -0.72; Ti -2.20 -1.77 -0.01; Ti 2.04 -2.16 -0.12; Ti 1.43 2.73 -0.19; N 1.85 0.16 2.59; N -1.74 -0.02 2.71; N 0.27 -1.65 -2.89; Ti 3.26 0.05 1.07; Ti 0.11 -0.07 3.47; Ti -1.56 1.98 2.55; Ti -0.22 -3.14 -1.73; O -3.11 1.63 0.80"}, "moving_most_across_the_top": "the guest", "at_the_end": {"neighbours": {"N": {"count": 4, "shortest_Å": 2.04, "mean_Å": 2.09}, "O": {"count": 1, "shortest_Å": 2.09, "mean_Å": 2.09}, "Ti": {"count": 6, "shortest_Å": 2.88, "mean_Å": 3.0}}, "charge_e": 2.12, "volume_Å³": 12.6, "moment_μB": 0.0, "cell's_moment_μB": 0.2}, "jump_Å": 2.13, "neighbours_left_behind": 5, "other_atoms_that_moved_over_1_Å": [], "band": [[0.0, 0.0], [0.0, 0.1], [0.1, 0.18], [0.2, 0.27], [0.8, 0.4], [1.4, 0.19], [1.9, -0.59], [2.1, -0.92], [2.1, -1.03]], "moved_with_spin": false, "rise_in_the_cell's_pressure_from_start_to_top_GPa": -0.32, "estimated_change_at_a_relaxed_volume_eV": {"barrier": 0.02}}}, {"hop": 3, "cell": 2, "between_sites_of": "Ti", "no_barrier": "From both sites the guest relaxed to within 1 Å of one place, so it makes no hop between them.", "no_binding": "The guest's places with and without the vacancy are 1.4 Å apart, so the difference between two sites might count as binding.", "doubts": ["At the start, the guest lies over 1 Å from its place in the hop of the host's own atom."], "substitution_energy_eV": {"r²SCAN": 5.49, "PBEsol": 5.36, "RPBE": 5.05}, "barrier_of_the_host's_own_atom_eV": {"r²SCAN": 0.88, "PBEsol": 0.92, "RPBE": 0.84}, "vacancy's_formation_energy_with_no_guest_eV": {"r²SCAN": 2.26, "PBEsol": 2.71, "RPBE": 1.71}, "in_r²SCAN": {"with_no_vacancy": {"distance_from_the_site_Å": 0.4, "neighbours": {"N": {"count": 4, "shortest_Å": 2.14, "mean_Å": 2.32}, "O": {"count": 1, "shortest_Å": 2.38, "mean_Å": 2.38}, "Ti": {"count": 9, "shortest_Å": 2.76, "mean_Å": 2.98}}, "charge_e": 0.88, "volume_Å³": 16.7, "moment_μB": 0.0}, "at_the_start": {"neighbours": {"N": {"count": 4, "shortest_Å": 2.1, "mean_Å": 2.21}, "Ti": {"count": 7, "shortest_Å": 2.76, "mean_Å": 2.97}}, "charge_e": 1.15, "volume_Å³": 16.6, "moment_μB": 0.0, "atoms_near": "N 1.38 -1.49 -0.53; N 0.32 0.39 -2.10; N -0.96 -1.60 1.14; N 1.07 0.88 1.93; Ti -0.46 2.36 -1.35; Ti -0.77 2.13 1.67; Ti -2.45 -0.36 1.40; Ti 0.72 -2.67 0.88; Ti 0.25 -0.69 2.93; O 1.46 2.55 -0.98; N -3.17 -0.23 -0.33; Ti 1.26 -1.30 -2.63; Ti 1.92 2.44 0.98; O -1.84 2.87 0.18; O -1.69 -2.81 -1.35"}}}, {"hop": 4, "cell": 3, "between_sites_of": "Ti", "no_binding": "The guest's places with and without the vacancy are 1.1 Å apart, so the difference between two sites might count as binding.", "doubts": ["Some of these results are doubtful; see the notes after them."], "barrier_eV": {"r²SCAN": 0.55, "PBEsol": 0.53, "RPBE": 0.6}, "end_over_start_eV": {"r²SCAN": -0.56, "PBEsol": -0.53, "RPBE": -0.37}, "substitution_energy_eV": {"r²SCAN": 5.83, "PBEsol": 5.85, "RPBE": 5.54}, "barrier_of_the_host's_own_atom_eV": {"r²SCAN": 0.94, "PBEsol": 1.1, "RPBE": 1.04}, "vacancy's_formation_energy_with_no_guest_eV": {"r²SCAN": 1.98, "PBEsol": 2.32, "RPBE": 1.37}, "log10_of_the_hop's_rate_per_s": {"100 °C": {"r²SCAN": 5.4, "PBEsol": 5.8, "RPBE": 4.8, "spread": 1.0}, "400 °C": {"r²SCAN": 9.0, "PBEsol": 9.2, "RPBE": 8.7, "spread": 0.5}}, "in_r²SCAN": {"with_no_vacancy": {"distance_from_the_site_Å": 0.5, "neighbours": {"N": {"count": 3, "shortest_Å": 2.2, "mean_Å": 2.23}, "Ti": {"count": 10, "shortest_Å": 2.63, "mean_Å": 2.91}}, "charge_e": 0.39, "volume_Å³": 17.2, "moment_μB": 0.0, "cell's_moment_μB": 1.0}, "at_the_start": {"neighbours": {"N": {"count": 3, "shortest_Å": 2.01, "mean_Å": 2.07}, "Ti": {"count": 7, "shortest_Å": 2.71, "mean_Å": 2.94}}, "charge_e": 1.45, "volume_Å³": 14.5, "moment_μB": 0.0, "cell's_moment_μB": 1.4, "atoms_near": "N 1.90 -0.07 -0.64; N -1.85 -0.09 -0.90; N 0.37 -1.80 1.10; N 0.42 2.44 -0.62; Ti -0.33 2.33 1.35; N 1.49 1.44 1.83; Ti -2.59 0.54 1.09; Ti 2.28 -1.83 0.26; Ti -1.44 2.04 -1.54; Ti -2.09 -2.08 -0.38; Ti 2.25 1.96 -0.01; N -1.11 0.87 2.67; Ti -1.06 -1.33 2.64; O -2.15 2.31 0.32; O -0.61 1.00 -3.09; O -0.89 -2.61 -1.89; N -2.61 -1.53 1.49"}, "at_the_top": {"neighbours": {"N": {"count": 4, "shortest_Å": 1.99, "mean_Å": 2.14}, "Ti": {"count": 8, "shortest_Å": 2.78, "mean_Å": 3.06}}, "charge_e": 1.64, "volume_Å³": 14.7, "moment_μB": 0.0, "cell's_moment_μB": 1.2, "atoms_near": "N 1.99 -0.06 0.09; N -1.96 -0.12 -0.36; N 0.02 -1.97 0.95; N 0.36 2.33 -0.07; O -0.64 0.94 -2.52; Ti -1.56 2.07 -1.02; Ti -1.99 -2.17 0.16; Ti 2.08 -1.89 0.94; Ti -0.39 2.23 1.92; Ti 2.23 1.97 0.60; Ti -0.78 -1.34 2.75; Ti -2.68 0.46 1.62; N 1.45 1.52 2.43; O -2.20 2.20 0.89; O -1.01 -2.69 -1.52; O 1.58 -1.72 -2.45; N -1.10 0.74 3.12; Ti 3.02 -0.18 -1.63"}, "moving_most_across_the_top": "the guest", "at_the_end": {"neighbours": {"N": {"count": 2, "shortest_Å": 2.02, "mean_Å": 2.05}, "O": {"count": 3, "shortest_Å": 2.06, "mean_Å": 2.14}, "Ti": {"count": 5, "shortest_Å": 2.97, "mean_Å": 3.09}}, "charge_e": 2.2, "volume_Å³": 12.0, "moment_μB": 0.0, "cell's_moment_μB": 1.0}, "jump_Å": 1.78, "neighbours_left_behind": 5, "other_atoms_that_moved_over_1_Å": [], "band": [[0.0, 0.0], [0.1, 0.22], [0.2, 0.44], [0.6, 0.51], [1.0, -0.03], [1.5, -0.63], [1.7, -0.86], [1.8, -0.68], [1.8, -0.56]], "band's_warnings": ["neb_end_point"], "moved_with_spin": false, "rise_in_the_cell's_pressure_from_start_to_top_GPa": -0.21, "estimated_change_at_a_relaxed_volume_eV": {"barrier": 0.01}}, "notes_on_the_results": {"doubts": ["Between its ends the band dips 0.3 eV below both, so the barrier isn't that of leaving the lowest state on the way."]}}], "run_times": ["r²SCAN relaxations and elastic bands in our DFT code, for a hop into a vacancy, 4 runs (119 atoms): 23 to 35 s each on one H200.", "searches for lower electronic states, and single points in r²SCAN, PBEsol and RPBE, in our DFT code, 7 runs (119 to 120 atoms): 40 to 218 s each on one H200.", "a search for paths on the learned potential PET-MAD-S 1.6, 4 runs (119 atoms): 69 to 827 s each on 4 vCPUs (AMD EPYC, Intel Xeon).", "r²SCAN relaxations and elastic bands in our DFT code, for a hop into a vacancy, 4 runs (119 atoms): 16 to 65 s each on one H100.", "searches for lower electronic states, and single points in r²SCAN, PBEsol and RPBE, in our DFT code, 8 runs (119 to 120 atoms): 49 to 293 s each on one H100.", "r²SCAN relaxations in our DFT code, of a guest on the host's site, 4 runs (120 atoms): 143 to 421 s each on 8 vCPUs (AMD EPYC, Intel Xeon).", "r²SCAN relaxation of an element's crystal in our DFT code, 2 runs (2 atoms): 15 to 95 s each on 8 vCPUs (AMD EPYC, Intel Xeon).", "PBEsol relaxation of an element's crystal in our DFT code, 2 runs (2 atoms): 12 to 87 s each on 8 vCPUs (AMD EPYC, Intel Xeon).", "RPBE relaxation of an element's crystal in our DFT code, 2 runs (2 atoms): 12 to 79 s each on 8 vCPUs (AMD EPYC, Intel Xeon)."]}